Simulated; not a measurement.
{"series": "dissociative adsorption, as the crystal changes (reaction: AsH₃(g) → AsH₂* + H*; face: (111)A-2×2; cover of the other sites: none; site: two bonded surface atoms)", "what_changes": "the crystal", "about": "These values are gathered from the members' own records, and the series may have further members that aren't given here. A pair of members is compared in the methods that have both. The methods disagree on it if two put it in opposite orders, each by more than any stated margin, and it's otherwise too close to tell if one is within that margin. Signs are counted likewise. A percentage is null where the mean size is within the margin. Agreement between methods doesn't show that they're right.", "quantities": [{"quantity": "the barrier from the lowest earlier minimum on the surface to the saddle, in eV", "methods_and_checks": ["Plane-wave PAW DFT on slabs in the DFT code, with no zero-point terms. A learned potential proposed the structures, r²SCAN+rVV10 converged them, and any other method is a single point on those. This sort of step missed our check against measurements. Against 3 measured activation energies of hydrides' and HCl's sticking on Si(001) and Ge(001), with zero-point terms added and the lowest of our mechanisms for each, r²SCAN+rVV10 was off by 0.33 eV on average (98% of their mean size), and too low in each. On the same structures the error was 0.26 eV (77%) in HSE06-D3(BJ), 0.21 eV (62%) in rev-vdW-DF2, 0.19 eV (57%) in RPBE. An apparent activation energy of sticking is only a rough measure of the saddle's energy from the gas. RPBE has no dispersion term, so can put a state that dispersion binds, as it does a large adsorbed molecule, far too high. The methods' agreement is therefore also counted without it."], "members": [{"member": "GaAs, at two bonded surface atoms (bare Ga and bare As)", "r²SCAN+rVV10": 1.05, "HSE06-D3(BJ)": 1.09, "rev-vdW-DF2": 1.05, "RPBE": 1.12, "ωB97M-V": 1.37}, {"member": "InP, at two bonded surface atoms (bare In and bare P)", "r²SCAN+rVV10": 0.85, "HSE06-D3(BJ)": 0.88, "rev-vdW-DF2": 0.84, "RPBE": 0.91, "ωB97M-V": 1.19}], "agreement": {"margin": 0.03, "all methods but RPBE": {"on_each_member's_sign": {"agree": 2, "disagree": 0}, "on_each_pair's_order": {"agree": 1, "disagree": 0}}, "all methods": {"on_each_member's_sign": {"agree": 2, "disagree": 0}, "on_each_pair's_order": {"agree": 1, "disagree": 0}}, "HSE06-D3(BJ) against r²SCAN+rVV10": {"on_each_member's_sign": {"agree": 2, "disagree": 0}, "on_each_pair's_order": {"agree": 1, "disagree": 0}, "mean_difference": 0.035, "mean_absolute_difference_as_percent_of_the_mean_size": 3.7, "mean_absolute_difference_in_changes_between_members_as_percent_of_their_mean_size": 5.0}, "rev-vdW-DF2 against r²SCAN+rVV10": {"on_each_member's_sign": {"agree": 2, "disagree": 0}, "on_each_pair's_order": {"agree": 1, "disagree": 0}, "mean_difference": -0.005, "mean_absolute_difference_as_percent_of_the_mean_size": 0.5, "mean_absolute_difference_in_changes_between_members_as_percent_of_their_mean_size": 5.0}, "ωB97M-V against r²SCAN+rVV10": {"on_each_member's_sign": {"agree": 2, "disagree": 0}, "on_each_pair's_order": {"agree": 1, "disagree": 0}, "mean_difference": 0.33, "mean_absolute_difference_as_percent_of_the_mean_size": 34.7, "mean_absolute_difference_in_changes_between_members_as_percent_of_their_mean_size": 10.0}, "RPBE against r²SCAN+rVV10": {"on_each_member's_sign": {"agree": 2, "disagree": 0}, "on_each_pair's_order": {"agree": 1, "disagree": 0}, "mean_difference": 0.065, "mean_absolute_difference_as_percent_of_the_mean_size": 6.8, "mean_absolute_difference_in_changes_between_members_as_percent_of_their_mean_size": 5.0}}}, {"quantity": "the largest rise on the whole way from the reactants to the products, any desorption included, in eV", "methods_and_checks": ["Plane-wave PAW DFT on slabs in the DFT code, with no zero-point terms. A learned potential proposed the structures, r²SCAN+rVV10 converged them, and any other method is a single point on those. This sort of step missed our check against measurements. Against 3 measured activation energies of hydrides' and HCl's sticking on Si(001) and Ge(001), with zero-point terms added and the lowest of our mechanisms for each, r²SCAN+rVV10 was off by 0.33 eV on average (98% of their mean size), and too low in each. On the same structures the error was 0.26 eV (77%) in HSE06-D3(BJ), 0.21 eV (62%) in rev-vdW-DF2, 0.19 eV (57%) in RPBE. An apparent activation energy of sticking is only a rough measure of the saddle's energy from the gas. RPBE has no dispersion term, so can put a state that dispersion binds, as it does a large adsorbed molecule, far too high. The methods' agreement is therefore also counted without it."], "members": [{"member": "GaAs, at two bonded surface atoms (bare Ga and bare As)", "r²SCAN+rVV10": 1.05, "HSE06-D3(BJ)": 1.09, "rev-vdW-DF2": 1.05, "RPBE": 1.16, "ωB97M-V": 1.37}, {"member": "InP, at two bonded surface atoms (bare In and bare P)", "r²SCAN+rVV10": 0.85, "HSE06-D3(BJ)": 0.88, "rev-vdW-DF2": 0.84, "RPBE": 0.91, "ωB97M-V": 1.19}], "agreement": {"margin": 0.03, "all methods but RPBE": {"on_each_member's_sign": {"agree": 2, "disagree": 0}, "on_each_pair's_order": {"agree": 1, "disagree": 0}}, "all methods": {"on_each_member's_sign": {"agree": 2, "disagree": 0}, "on_each_pair's_order": {"agree": 1, "disagree": 0}}, "HSE06-D3(BJ) against r²SCAN+rVV10": {"on_each_member's_sign": {"agree": 2, "disagree": 0}, "on_each_pair's_order": {"agree": 1, "disagree": 0}, "mean_difference": 0.035, "mean_absolute_difference_as_percent_of_the_mean_size": 3.7, "mean_absolute_difference_in_changes_between_members_as_percent_of_their_mean_size": 5.0}, "rev-vdW-DF2 against r²SCAN+rVV10": {"on_each_member's_sign": {"agree": 2, "disagree": 0}, "on_each_pair's_order": {"agree": 1, "disagree": 0}, "mean_difference": -0.005, "mean_absolute_difference_as_percent_of_the_mean_size": 0.5, "mean_absolute_difference_in_changes_between_members_as_percent_of_their_mean_size": 5.0}, "ωB97M-V against r²SCAN+rVV10": {"on_each_member's_sign": {"agree": 2, "disagree": 0}, "on_each_pair's_order": {"agree": 1, "disagree": 0}, "mean_difference": 0.33, "mean_absolute_difference_as_percent_of_the_mean_size": 34.7, "mean_absolute_difference_in_changes_between_members_as_percent_of_their_mean_size": 10.0}, "RPBE against r²SCAN+rVV10": {"on_each_member's_sign": {"agree": 2, "disagree": 0}, "on_each_pair's_order": {"agree": 1, "disagree": 0}, "mean_difference": 0.085, "mean_absolute_difference_as_percent_of_the_mean_size": 8.9, "mean_absolute_difference_in_changes_between_members_as_percent_of_their_mean_size": 25.0}}}, {"quantity": "the saddle's energy from the gas, in eV", "methods_and_checks": ["Plane-wave PAW DFT on slabs in the DFT code, with no zero-point terms. A learned potential proposed the structures, r²SCAN+rVV10 converged them, and any other method is a single point on those. This sort of step missed our check against measurements. Against 3 measured activation energies of hydrides' and HCl's sticking on Si(001) and Ge(001), with zero-point terms added and the lowest of our mechanisms for each, r²SCAN+rVV10 was off by 0.33 eV on average (98% of their mean size), and too low in each. On the same structures the error was 0.26 eV (77%) in HSE06-D3(BJ), 0.21 eV (62%) in rev-vdW-DF2, 0.19 eV (57%) in RPBE. An apparent activation energy of sticking is only a rough measure of the saddle's energy from the gas. RPBE has no dispersion term, so can put a state that dispersion binds, as it does a large adsorbed molecule, far too high. The methods' agreement is therefore also counted without it."], "members": [{"member": "GaAs, at two bonded surface atoms (bare Ga and bare As)", "r²SCAN+rVV10": 0.63, "HSE06-D3(BJ)": 0.54, "rev-vdW-DF2": 0.74, "RPBE": 1.16, "ωB97M-V": 0.98}, {"member": "InP, at two bonded surface atoms (bare In and bare P)", "r²SCAN+rVV10": 0.47, "HSE06-D3(BJ)": 0.38, "rev-vdW-DF2": 0.54, "RPBE": 0.93, "ωB97M-V": 0.8}], "agreement": {"margin": 0.03, "all methods but RPBE": {"on_each_member's_sign": {"agree": 2, "disagree": 0}, "on_each_pair's_order": {"agree": 1, "disagree": 0}}, "all methods": {"on_each_member's_sign": {"agree": 2, "disagree": 0}, "on_each_pair's_order": {"agree": 1, "disagree": 0}}, "HSE06-D3(BJ) against r²SCAN+rVV10": {"on_each_member's_sign": {"agree": 2, "disagree": 0}, "on_each_pair's_order": {"agree": 1, "disagree": 0}, "mean_difference": -0.09, "mean_absolute_difference_as_percent_of_the_mean_size": 16.4, "mean_absolute_difference_in_changes_between_members_as_percent_of_their_mean_size": 0.0}, "rev-vdW-DF2 against r²SCAN+rVV10": {"on_each_member's_sign": {"agree": 2, "disagree": 0}, "on_each_pair's_order": {"agree": 1, "disagree": 0}, "mean_difference": 0.09, "mean_absolute_difference_as_percent_of_the_mean_size": 16.4, "mean_absolute_difference_in_changes_between_members_as_percent_of_their_mean_size": 25.0}, "ωB97M-V against r²SCAN+rVV10": {"on_each_member's_sign": {"agree": 2, "disagree": 0}, "on_each_pair's_order": {"agree": 1, "disagree": 0}, "mean_difference": 0.34, "mean_absolute_difference_as_percent_of_the_mean_size": 61.8, "mean_absolute_difference_in_changes_between_members_as_percent_of_their_mean_size": 12.5}, "RPBE against r²SCAN+rVV10": {"on_each_member's_sign": {"agree": 2, "disagree": 0}, "on_each_pair's_order": {"agree": 1, "disagree": 0}, "mean_difference": 0.495, "mean_absolute_difference_as_percent_of_the_mean_size": 90.0, "mean_absolute_difference_in_changes_between_members_as_percent_of_their_mean_size": 43.7}}}, {"quantity": "the adsorption energy, in eV", "methods_and_checks": ["Plane-wave PAW DFT on slabs in the DFT code, with no zero-point terms. A learned potential proposed the structures, r²SCAN+rVV10 converged them, and any other method is a single point on those. This sort of step missed our check against measurements. Against 3 measured activation energies of hydrides' and HCl's sticking on Si(001) and Ge(001), with zero-point terms added and the lowest of our mechanisms for each, r²SCAN+rVV10 was off by 0.33 eV on average (98% of their mean size), and too low in each. On the same structures the error was 0.26 eV (77%) in HSE06-D3(BJ), 0.21 eV (62%) in rev-vdW-DF2, 0.19 eV (57%) in RPBE. An apparent activation energy of sticking is only a rough measure of the saddle's energy from the gas. RPBE has no dispersion term, so can put a state that dispersion binds, as it does a large adsorbed molecule, far too high. The methods' agreement is therefore also counted without it."], "members": [{"member": "GaAs, at two bonded surface atoms (bare Ga and bare As)", "r²SCAN+rVV10": -0.42, "HSE06-D3(BJ)": -0.55, "rev-vdW-DF2": -0.31, "RPBE": 0.04, "ωB97M-V": -0.4}, {"member": "InP, at two bonded surface atoms (bare In and bare P)", "r²SCAN+rVV10": -0.39, "HSE06-D3(BJ)": -0.5, "rev-vdW-DF2": -0.3, "RPBE": 0.03, "ωB97M-V": -0.39}], "agreement": {"margin": 0.03, "all methods but RPBE": {"on_each_member's_sign": {"agree": 2, "disagree": 0}, "on_each_pair's_order": {"agree": 0, "disagree": 0, "too_close_to_tell": 1}}, "all methods": {"on_each_member's_sign": {"agree": 0, "disagree": 1, "too_close_to_tell": 1}, "on_each_pair's_order": {"agree": 0, "disagree": 0, "too_close_to_tell": 1}}, "HSE06-D3(BJ) against r²SCAN+rVV10": {"on_each_member's_sign": {"agree": 2, "disagree": 0}, "on_each_pair's_order": {"agree": 0, "disagree": 0, "too_close_to_tell": 1}, "mean_difference": -0.12, "mean_absolute_difference_as_percent_of_the_mean_size": 29.6, "mean_absolute_difference_in_changes_between_members_as_percent_of_their_mean_size": null}, "rev-vdW-DF2 against r²SCAN+rVV10": {"on_each_member's_sign": {"agree": 2, "disagree": 0}, "on_each_pair's_order": {"agree": 0, "disagree": 0, "too_close_to_tell": 1}, "mean_difference": 0.1, "mean_absolute_difference_as_percent_of_the_mean_size": 24.7, "mean_absolute_difference_in_changes_between_members_as_percent_of_their_mean_size": null}, "ωB97M-V against r²SCAN+rVV10": {"on_each_member's_sign": {"agree": 2, "disagree": 0}, "on_each_pair's_order": {"agree": 0, "disagree": 0, "too_close_to_tell": 1}, "mean_difference": 0.01, "mean_absolute_difference_as_percent_of_the_mean_size": 2.5, "mean_absolute_difference_in_changes_between_members_as_percent_of_their_mean_size": null}, "RPBE against r²SCAN+rVV10": {"on_each_member's_sign": {"agree": 0, "disagree": 1, "too_close_to_tell": 1}, "on_each_pair's_order": {"agree": 0, "disagree": 0, "too_close_to_tell": 1}, "mean_difference": 0.44, "mean_absolute_difference_as_percent_of_the_mean_size": 108.6, "mean_absolute_difference_in_changes_between_members_as_percent_of_their_mean_size": null}}}, {"quantity": "the reaction energy, in eV", "methods_and_checks": ["Plane-wave PAW DFT on slabs in the DFT code, with no zero-point terms. A learned potential proposed the structures, r²SCAN+rVV10 converged them, and any other method is a single point on those. This sort of step missed our check against measurements. Against 3 measured activation energies of hydrides' and HCl's sticking on Si(001) and Ge(001), with zero-point terms added and the lowest of our mechanisms for each, r²SCAN+rVV10 was off by 0.33 eV on average (98% of their mean size), and too low in each. On the same structures the error was 0.26 eV (77%) in HSE06-D3(BJ), 0.21 eV (62%) in rev-vdW-DF2, 0.19 eV (57%) in RPBE. An apparent activation energy of sticking is only a rough measure of the saddle's energy from the gas. RPBE has no dispersion term, so can put a state that dispersion binds, as it does a large adsorbed molecule, far too high. The methods' agreement is therefore also counted without it."], "members": [{"member": "GaAs, at two bonded surface atoms (bare Ga and bare As)", "r²SCAN+rVV10": -0.51, "HSE06-D3(BJ)": -0.63, "rev-vdW-DF2": -0.29, "RPBE": 0.03, "ωB97M-V": -0.47}, {"member": "InP, at two bonded surface atoms (bare In and bare P)", "r²SCAN+rVV10": -0.86, "HSE06-D3(BJ)": -1.0, "rev-vdW-DF2": -0.7, "RPBE": -0.45, "ωB97M-V": -0.86}], "agreement": {"margin": 0.03, "all methods but RPBE": {"on_each_member's_sign": {"agree": 2, "disagree": 0}, "on_each_pair's_order": {"agree": 1, "disagree": 0}}, "all methods": {"on_each_member's_sign": {"agree": 1, "disagree": 0, "too_close_to_tell": 1}, "on_each_pair's_order": {"agree": 1, "disagree": 0}}, "HSE06-D3(BJ) against r²SCAN+rVV10": {"on_each_member's_sign": {"agree": 2, "disagree": 0}, "on_each_pair's_order": {"agree": 1, "disagree": 0}, "mean_difference": -0.13, "mean_absolute_difference_as_percent_of_the_mean_size": 19.0, "mean_absolute_difference_in_changes_between_members_as_percent_of_their_mean_size": 5.7}, "rev-vdW-DF2 against r²SCAN+rVV10": {"on_each_member's_sign": {"agree": 2, "disagree": 0}, "on_each_pair's_order": {"agree": 1, "disagree": 0}, "mean_difference": 0.19, "mean_absolute_difference_as_percent_of_the_mean_size": 27.7, "mean_absolute_difference_in_changes_between_members_as_percent_of_their_mean_size": 17.1}, "ωB97M-V against r²SCAN+rVV10": {"on_each_member's_sign": {"agree": 2, "disagree": 0}, "on_each_pair's_order": {"agree": 1, "disagree": 0}, "mean_difference": 0.02, "mean_absolute_difference_as_percent_of_the_mean_size": 2.9, "mean_absolute_difference_in_changes_between_members_as_percent_of_their_mean_size": 11.4}, "RPBE against r²SCAN+rVV10": {"on_each_member's_sign": {"agree": 1, "disagree": 0, "too_close_to_tell": 1}, "on_each_pair's_order": {"agree": 1, "disagree": 0}, "mean_difference": 0.475, "mean_absolute_difference_as_percent_of_the_mean_size": 69.3, "mean_absolute_difference_in_changes_between_members_as_percent_of_their_mean_size": 37.1}}}]}